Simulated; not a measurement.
{"formula": "LaMn2B6", "space_group": "Immm", "property": "altermagnetism and spin splitting", "method": {"name": "r²SCAN", "program": "dft", "known_error": "Its classing of a given order agreed with a second analysis for all 137 antiferromagnets in our tests, so it is as sure as the calculated order and structure."}, "notes": ["The remaining notes are on the crystal's structure and ground state.", "r²SCAN can give a metal moments that are too large, or that the real one lacks, and can choose the wrong order."], "values": {"is_altermagnet": false, "largest_spin_moment_within_a_sphere_μB": 2.22}, "structure": {"cell": {"a": 3.137, "b": 6.652, "c": 8.338}, "sites": [["La", "2a", 0, 0, 0], ["Mn", "4j", 0.5, 0, 0.3436], ["B", "4h", 0, 0.1363, 0.5], ["B", "8l", 0, 0.2308, 0.3018]], "relaxed_in": "r²SCAN", "starting_structure": "a calculated one, made by putting other elements into a structure from the Materials Project or the Crystallography Open Database and relaxing it with the learned potential PET-OMat"}, "ground_state": {"method": "r²SCAN", "program": "dft", "energy_above_hull_meV_per_atom": 30, "magnetic_order": "antiferromagnetic"}, "notes_on_the_results": {"notes": ["In the calculated order, spins are parallel out to 3.14 Å, and opposed in all of the Mn–Mn pairs at 3.99 Å and in none at 4.08 Å. The real crystal's pattern can be another.", "It isn't an altermagnet, since a translation takes one spin's atoms to the other's, which makes the two spins' bands the same at every k-point. None of the orders that were searched is one."]}}